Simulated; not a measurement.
{"formula": "Zr2O(PO4)2", "space_group": "Cmce", "property": "infrared spectrum", "method": {"name": "r²SCAN, from the harmonic vibrations at Γ and the Born charges", "program": "dft", "known_error": "In our tests of r²SCAN on 200 measured infrared and Raman lines of 41 crystals, half of the frequencies were within 1.6% and nine in ten within 7%, soft ones worst, but no intensity was compared with a measurement."}, "notes": ["By symmetry, the optical modes are 11Ag + 7B1g + 7B2g + 11B3g, seen in Raman spectra alone; 12B1u + 12B2u + 7B3u, seen in infrared spectra alone; and 8Au, seen in neither.", "The lines are at their harmonic, transverse frequencies. Stability away from Γ wasn't calculated. Intensities are areas, averaged over directions and for a mole of the formula as it's written. A relative one has the largest as 100, and is null where symmetry forbids the line. Brackets give the direction of the field that is absorbed. Only the main shares of the kinetic energy are given. A line with no motion named may still stretch bonds.", "The remaining notes are on the crystal's structure and ground state.", "The gap in r²SCAN is typically 20 to 30% too narrow, by our tests."], "caution": "Some of these results are doubtful; see the notes after them.", "values": {"infrared_active_lines": 31, "strongest_line_cm-1": 904, "its_intensity_km_per_mol": 2472, "total_intensity_km_per_mol": 16496, "highest_polar_longitudinal_frequency_cm-1": 1288, "lines": [{"frequency_cm-1": 53, "symmetry": "Au", "relative_intensity": null, "raman_active": false, "kinetic_energy": "O 78%", "motion": "turns PO₄ groups"}, {"frequency_cm-1": 66, "symmetry": "B3u (∥ a)", "relative_intensity": 0, "raman_active": false, "kinetic_energy": "O 96%", "motion": "turns PO₄ groups"}, {"frequency_cm-1": 78, "symmetry": "B1u (∥ c)", "relative_intensity": 0, "raman_active": false, "kinetic_energy": "Zr 52%, O 36%"}, {"frequency_cm-1": 98, "symmetry": "Au", "relative_intensity": null, "raman_active": false, "kinetic_energy": "O 50%, Zr 45%"}, {"frequency_cm-1": 136, "symmetry": "B1g", "relative_intensity": null, "raman_active": true, "kinetic_energy": "O 66%, P 18%, Zr 17%"}, {"frequency_cm-1": 141, "symmetry": "B2g", "relative_intensity": null, "raman_active": true, "kinetic_energy": "O 76%", "motion": "turns PO₄ groups"}, {"frequency_cm-1": 141, "symmetry": "B3g", "relative_intensity": null, "raman_active": true, "kinetic_energy": "O 96%", "motion": "turns PO₄ groups"}, {"frequency_cm-1": 152, "symmetry": "Au", "relative_intensity": null, "raman_active": false, "kinetic_energy": "O 85%", "motion": "turns PO₄ groups"}, {"frequency_cm-1": 161, "symmetry": "Ag", "relative_intensity": null, "raman_active": true, "kinetic_energy": "Zr 75%"}, {"frequency_cm-1": 168, "symmetry": "B2u (∥ b)", "relative_intensity": 0, "raman_active": false, "kinetic_energy": "O 96%"}, {"frequency_cm-1": 169, "symmetry": "B1u (∥ c)", "relative_intensity": 0, "raman_active": false, "kinetic_energy": "O 97%", "motion": "turns PO₄ groups"}, {"frequency_cm-1": 171, "symmetry": "B1g", "relative_intensity": null, "raman_active": true, "kinetic_energy": "O 76%, Zr 17%", "motion": "turns PO₄ groups"}, {"frequency_cm-1": 177, "symmetry": "B2g", "relative_intensity": null, "raman_active": true, "kinetic_energy": "O 94%", "motion": "turns PO₄ groups"}, {"frequency_cm-1": 178, "symmetry": "Ag", "relative_intensity": null, "raman_active": true, "kinetic_energy": "O 96%", "motion": "turns PO₄ groups"}, {"frequency_cm-1": 193, "symmetry": "B3g", "relative_intensity": null, "raman_active": true, "kinetic_energy": "Zr 50%, O 33%, P 17%"}, {"frequency_cm-1": 206, "symmetry": "Ag", "relative_intensity": null, "raman_active": true, "kinetic_energy": "O 64%, P 21%", "motion": "shifts PO₄ groups"}, {"frequency_cm-1": 207, "symmetry": "B2u (∥ b)", "relative_intensity": 8, "raman_active": false, "kinetic_energy": "Zr 52%, O 43%"}, {"frequency_cm-1": 216, "symmetry": "B3u (∥ a)", "relative_intensity": 31, "raman_active": false, "kinetic_energy": "O 68%, Zr 30%"}, {"frequency_cm-1": 218, "symmetry": "B2g", "relative_intensity": null, "raman_active": true, "kinetic_energy": "Zr 70%, O 27%"}, {"frequency_cm-1": 219, "symmetry": "B1u (∥ c)", "relative_intensity": 4, "raman_active": false, "kinetic_energy": "O 82%, Zr 17%"}, {"frequency_cm-1": 222, "symmetry": "Au", "relative_intensity": null, "raman_active": false, "kinetic_energy": "O 76%, Zr 24%"}, {"frequency_cm-1": 239, "symmetry": "B3u (∥ a)", "relative_intensity": 6, "raman_active": false, "kinetic_energy": "O 85%"}, {"frequency_cm-1": 241, "symmetry": "B3g", "relative_intensity": null, "raman_active": true, "kinetic_energy": "O 59%, Zr 25%, P 16%", "motion": "shifts PO₄ groups"}, {"frequency_cm-1": 243, "symmetry": "B2u (∥ b)", "relative_intensity": 0, "raman_active": false, "kinetic_energy": "O 94%", "motion": "turns PO₄ groups"}, {"frequency_cm-1": 252, "symmetry": "B1g", "relative_intensity": null, "raman_active": true, "kinetic_energy": "Zr 60%, O 38%"}, {"frequency_cm-1": 259, "symmetry": "B1u (∥ c)", "relative_intensity": 0, "raman_active": false, "kinetic_energy": "O 62%, Zr 27%"}, {"frequency_cm-1": 264, "symmetry": "B2u (∥ b)", "relative_intensity": 42, "raman_active": false, "kinetic_energy": "O 48%, Zr 44%"}, {"frequency_cm-1": 285, "symmetry": "B1u (∥ c)", "relative_intensity": 57, "raman_active": false, "kinetic_energy": "O 52%, Zr 45%", "motion": "stretches Zr–O"}, {"frequency_cm-1": 307, "symmetry": "Ag", "relative_intensity": null, "raman_active": true, "kinetic_energy": "O 59%, Zr 27%", "motion": "shifts PO₄ groups"}, {"frequency_cm-1": 309, "symmetry": "B3g", "relative_intensity": null, "raman_active": true, "kinetic_energy": "Zr 81%"}, {"frequency_cm-1": 309, "symmetry": "B2u (∥ b)", "relative_intensity": 3, "raman_active": false, "kinetic_energy": "O 44%, Zr 41%, P 16%"}, {"frequency_cm-1": 309, "symmetry": "B2g", "relative_intensity": null, "raman_active": true, "kinetic_energy": "O 73%", "motion": "stretches Zr–O"}, {"frequency_cm-1": 331, "symmetry": "Ag", "relative_intensity": null, "raman_active": true, "kinetic_energy": "Zr 76%, O 21%"}, {"frequency_cm-1": 338, "symmetry": "B1g", "relative_intensity": null, "raman_active": true, "kinetic_energy": "O 92%", "motion": "turns PO₄ groups"}, {"frequency_cm-1": 340, "symmetry": "Au", "relative_intensity": null, "raman_active": false, "kinetic_energy": "O 75%", "motion": "stretches Zr–O"}, {"frequency_cm-1": 347, "symmetry": "B3u (∥ a)", "relative_intensity": 11, "raman_active": false, "kinetic_energy": "O 85%", "motion": "turns PO₄ groups"}, {"frequency_cm-1": 351, "symmetry": "B3g", "relative_intensity": null, "raman_active": true, "kinetic_energy": "O 47%, Zr 35%, P 18%", "motion": "shifts PO₄ groups"}, {"frequency_cm-1": 353, "symmetry": "B1g", "relative_intensity": null, "raman_active": true, "kinetic_energy": "O 100%", "motion": "bends PO₄ groups"}, {"frequency_cm-1": 379, "symmetry": "B2g", "relative_intensity": null, "raman_active": true, "kinetic_energy": "O 96%", "motion": "bends PO₄ groups"}, {"frequency_cm-1": 385, "symmetry": "B3u (∥ a)", "relative_intensity": 0, "raman_active": false, "kinetic_energy": "O 99%", "motion": "bends PO₄ groups"}, {"frequency_cm-1": 409, "symmetry": "Au", "relative_intensity": null, "raman_active": false, "kinetic_energy": "O 99%", "motion": "bends PO₄ groups"}, {"frequency_cm-1": 451, "symmetry": "B2u (∥ b)", "relative_intensity": 7, "raman_active": false, "kinetic_energy": "O 92%", "motion": "bends PO₄ groups"}, {"frequency_cm-1": 453, "symmetry": "B1u (∥ c)", "relative_intensity": 2, "raman_active": false, "kinetic_energy": "O 95%", "motion": "bends PO₄ groups"}, {"frequency_cm-1": 454, "symmetry": "Ag", "relative_intensity": null, "raman_active": true, "kinetic_energy": "O 93%", "motion": "bends PO₄ groups"}, {"frequency_cm-1": 460, "symmetry": "B3g", "relative_intensity": null, "raman_active": true, "kinetic_energy": "O 94%", "motion": "bends PO₄ groups"}, {"frequency_cm-1": 525, "symmetry": "B3u (∥ a)", "relative_intensity": 5, "raman_active": false, "kinetic_energy": "O 69%, P 30%", "motion": "bends PO₄ groups"}, {"frequency_cm-1": 548, "symmetry": "B1u (∥ c)", "relative_intensity": 0, "raman_active": false, "kinetic_energy": "O 61%, P 37%", "motion": "bends PO₄ groups"}, {"frequency_cm-1": 549, "symmetry": "B1g", "relative_intensity": null, "raman_active": true, "kinetic_energy": "O 62%, P 34%", "motion": "bends PO₄ groups"}, {"frequency_cm-1": 553, "symmetry": "Au", "relative_intensity": null, "raman_active": false, "kinetic_energy": "O 76%, P 23%", "motion": "bends PO₄ groups"}, {"frequency_cm-1": 565, "symmetry": "B2u (∥ b)", "relative_intensity": 0, "raman_active": false, "kinetic_energy": "O 63%, P 33%", "motion": "bends PO₄ groups"}, {"frequency_cm-1": 570, "symmetry": "B3g", "relative_intensity": null, "raman_active": true, "kinetic_energy": "O 63%, P 33%", "motion": "bends PO₄ groups"}, {"frequency_cm-1": 571, "symmetry": "Ag", "relative_intensity": null, "raman_active": true, "kinetic_energy": "O 65%, P 32%", "motion": "bends PO₄ groups"}, {"frequency_cm-1": 577, "symmetry": "B2g", "relative_intensity": null, "raman_active": true, "kinetic_energy": "O 70%, P 27%", "motion": "bends PO₄ groups"}, {"frequency_cm-1": 638, "symmetry": "B2u (∥ b)", "relative_intensity": 41, "raman_active": false, "kinetic_energy": "O 71%, P 29%", "motion": "bends PO₄ groups"}, {"frequency_cm-1": 641, "symmetry": "B1u (∥ c)", "relative_intensity": 2, "raman_active": false, "kinetic_energy": "O 64%, P 33%", "motion": "bends PO₄ groups"}, {"frequency_cm-1": 643, "symmetry": "B3g", "relative_intensity": null, "raman_active": true, "kinetic_energy": "O 68%, P 31%", "motion": "bends PO₄ groups"}, {"frequency_cm-1": 660, "symmetry": "Ag", "relative_intensity": null, "raman_active": true, "kinetic_energy": "O 64%, P 33%", "motion": "bends PO₄ groups"}, {"frequency_cm-1": 745, "symmetry": "B1u (∥ c)", "relative_intensity": 48, "raman_active": false, "kinetic_energy": "O 89%", "motion": "stretches Zr–O"}, {"frequency_cm-1": 797, "symmetry": "B2u (∥ b)", "relative_intensity": 58, "raman_active": false, "kinetic_energy": "O 94%", "motion": "stretches Zr–O"}, {"frequency_cm-1": 904, "symmetry": "B3u (∥ a)", "relative_intensity": 100, "raman_active": false, "kinetic_energy": "O 61%, P 39%", "motion": "stretches P–O antisymmetrically"}, {"frequency_cm-1": 907, "symmetry": "Au", "relative_intensity": null, "raman_active": false, "kinetic_energy": "O 60%, P 40%", "motion": "stretches P–O antisymmetrically"}, {"frequency_cm-1": 962, "symmetry": "B1g", "relative_intensity": null, "raman_active": true, "kinetic_energy": "O 66%, P 34%", "motion": "stretches P–O antisymmetrically"}, {"frequency_cm-1": 965, "symmetry": "B2g", "relative_intensity": null, "raman_active": true, "kinetic_energy": "O 65%, P 35%", "motion": "stretches P–O antisymmetrically"}, {"frequency_cm-1": 997, "symmetry": "B1u (∥ c)", "relative_intensity": 5, "raman_active": false, "kinetic_energy": "O 84%, P 15%", "motion": "stretches P–O"}, {"frequency_cm-1": 1009, "symmetry": "B2u (∥ b)", "relative_intensity": 20, "raman_active": false, "kinetic_energy": "O 80%, P 20%", "motion": "stretches P–O"}, {"frequency_cm-1": 1032, "symmetry": "B3g", "relative_intensity": null, "raman_active": true, "kinetic_energy": "O 92%", "motion": "stretches P–O"}, {"frequency_cm-1": 1039, "symmetry": "Ag", "relative_intensity": null, "raman_active": true, "kinetic_energy": "O 85%", "motion": "stretches P–O"}, {"frequency_cm-1": 1097, "symmetry": "B1u (∥ c)", "relative_intensity": 35, "raman_active": false, "kinetic_energy": "O 77%, P 23%", "motion": "stretches P–O"}, {"frequency_cm-1": 1097, "symmetry": "Ag", "relative_intensity": null, "raman_active": true, "kinetic_energy": "O 77%, P 23%", "motion": "stretches P–O"}, {"frequency_cm-1": 1099, "symmetry": "B3g", "relative_intensity": null, "raman_active": true, "kinetic_energy": "O 70%, P 30%", "motion": "stretches P–O antisymmetrically"}, {"frequency_cm-1": 1104, "symmetry": "B2u (∥ b)", "relative_intensity": 65, "raman_active": false, "kinetic_energy": "O 60%, P 40%", "motion": "stretches P–O antisymmetrically"}, {"frequency_cm-1": 1112, "symmetry": "Ag", "relative_intensity": null, "raman_active": true, "kinetic_energy": "O 60%, P 40%", "motion": "stretches P–O antisymmetrically"}, {"frequency_cm-1": 1119, "symmetry": "B2u (∥ b)", "relative_intensity": 27, "raman_active": false, "kinetic_energy": "O 80%, P 20%", "motion": "stretches P–O"}, {"frequency_cm-1": 1164, "symmetry": "B1u (∥ c)", "relative_intensity": 90, "raman_active": false, "kinetic_energy": "O 65%, P 35%", "motion": "stretches P–O antisymmetrically"}, {"frequency_cm-1": 1287, "symmetry": "B3g", "relative_intensity": null, "raman_active": true, "kinetic_energy": "O 63%, P 37%", "motion": "stretches P–O antisymmetrically"}]}, "structure": {"cell": {"a": 6.666, "b": 8.704, "c": 11.925}, "sites": [["Zr", "8f", 0, 0.2057, 0.0627], ["P", "8f", 0, 0.1068, 0.3533], ["O", "4a", 0, 0, 0], ["O", "8f", 0, 0.0632, 0.6228], ["O", "8f", 0, 0.1383, 0.229], ["O", "16g", 0.1754, 0.1904, 0.415]], "relaxed_in": "r²SCAN", "starting_structure": "a measured one from the Crystallography Open Database"}, "ground_state": {"method": "r²SCAN", "program": "dft", "energy_above_hull_meV_per_atom": 0, "magnetic_order": "none"}, "notes_on_the_results": {"notes": ["The second strongest line, at 1164 cm⁻¹, is 90% as strong as the strongest, so a small error could make them change places.", "The Born charges, as means over directions and each element's atoms, are 5.58 for Zr, 4.25 for P and −2.19 for O."]}, "run_times": {"this_property": ["r²SCAN DFPT Γ-point phonons, permittivity and Born charges with their ground state (26 atoms, 30 k-points, 30-point k-mesh for the density and further k-points of its own for the field's response): 62 s on 16 vCPUs (AMD EPYC)."]}}